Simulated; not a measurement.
{"formula": "AgIn3Sn2S8", "space_group": "R3m", "property": "plasma frequency and Fermi velocity", "method": {"name": "r²SCAN", "program": "The DFT code and BoltzTraP2 26.3.1", "known_error": "In our tests on 28 metals, its plasma frequencies missed the measured ones by 13% in the median and were mostly too high, most of all in the magnets Fe and FeSn, at 1.7 and 2.6 times the measured."}, "notes": ["BoltzTraP2 interpolated the bands from 189 irreducible k-points. The sums over the Fermi surface are at 300 K, without spin–orbit coupling. The plasma frequency is Drude's, unscreened. All electrons are taken to have one mean free path λ, which isn't calculated. Correlations that make electrons heavier are left out.", "The remaining notes are on the crystal's structure and ground state.", "r²SCAN puts Cu's and Ag's filled d levels too high, so such a compound's gap is typically 0.6 to 1.1 eV too narrow, and can close."], "caution": "Some of these results are doubtful; see the notes after them.", "structure": {"cell": {"a": 7.982, "c": 18.152}, "sites": [["Ag", "3a", 0, 0, 0], ["In", "9b", 0.1631, 0.8369, 0.2139], ["Sn", "3a", 0, 0, 0.3745], ["Sn", "3a", 0, 0, 0.7734], ["S", "3a", 0, 0, 0.1386], ["S", "3a", 0, 0, 0.6276], ["S", "9b", 0.143, 0.857, 0.4636], ["S", "9b", 0.1791, 0.8209, 0.9603]], "relaxed_in": "r²SCAN", "starting_structure": "a calculated one from the Alexandria database"}, "values": {"plasma_frequency_eV": 0.55, "rms_fermi_velocity_1e5_m_per_s": 2.33, "resistivity_times_mean_free_path_1e-16_ohm_m2": 399, "lowest_plasma_frequency_eV": 0.4, "highest_plasma_frequency_eV": 0.62, "resistivity_times_mean_free_path_along_best_axis_1e-16_ohm_m2": 314, "resistivity_times_mean_free_path_along_worst_axis_1e-16_ohm_m2": 860}, "ground_state": {"method": "r²SCAN", "program": "dft", "energy_above_hull_meV_per_atom": 57, "magnetic_order": "none"}, "notes_on_the_results": {"notes": ["The plasma frequency is 0.62 eV in the ab plane and 0.40 along c, with a root mean square of 0.55. On their own k-mesh, these sums have 0.052 states per eV and atom at the Fermi level.", "The resistivity times λ is 314 × 10⁻¹⁶ Ω m² in the ab plane and 860 along c, with a harmonic mean of 399.", "In this method it has few carriers, whose number rests on a slight overlap of the bands, so these figures are only rough."]}, "run_times": {"this_property": ["r²SCAN single point with band energies, 5 runs (14 atoms, 5×5×5 k-mesh): from 14 s (bands at 32 k-points) to 42 s (bands at 320 k-points) on 16 vCPUs (AMD EPYC), summing to 2.2 min.", "BoltzTraP2, band interpolation and Boltzmann transport, 3 runs (14 atoms, 2 bands): from 2 s (32 irreducible k-points) to 4 s (189 irreducible k-points) on 4 vCPUs (Intel Xeon), summing to 8 s.", "Together these used 36 vCPU-minutes."]}}